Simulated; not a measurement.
{"formula": "RbBBr4", "space_group": "Pmn2_1", "property": "spin–orbit splittings at the band edges", "method": {"name": "r²SCAN with spin–orbit coupling", "program": "dft", "known_error": "In our tests on 11 semiconductors with no atom heavier than tellurium, r²SCAN's split-off energies were typically 5% under the measured ones (in Carrier and Wei, arXiv:cond-mat/0403409), while its gaps are usually too narrow, and its spin splittings have had only one test against measurement (Sakano et al., arXiv:1205.3005)."}, "notes": ["The bands, and so the gap, were made self-consistent with spin–orbit coupling, with no atom moved.", "Coordinates of k are in the reciprocal axes of the conventional cell.", "The remaining notes are on the crystal's structure and ground state.", "The gap of a halide in r²SCAN+rVV10 is typically 25 to 35% too narrow, by our tests."], "caution": "The crystal's structure or ground state is in some doubt; see the notes after the results.", "values": {"r²SCAN_gap_without_the_coupling_eV": 5.23, "r²SCAN_gap_with_the_coupling_eV": 5.15, "valence_top_at": "zone-boundary point k = (0, 0.5, 0)", "conduction_bottom_at": "zone-boundary point k = (0, 0.5, 0)", "valence_spin_splitting_meV": 0, "valence_spin_splitting_coefficient_α_eV_Å": 0.11, "conduction_spin_splitting_meV": 0, "conduction_spin_splitting_coefficient_α_eV_Å": "under 0.05"}, "structure": {"cell": {"a": 9.532, "b": 5.999, "c": 6.775}, "sites": [["Rb", "2a", 0, 0.1895, 0], ["B", "2a", 0, 0.8217, 0.4547], ["Br", "2a", 0, 0.1572, 0.4861], ["Br", "2a", 0, 0.6921, 0.7309], ["Br", "4b", 0.1705, 0.7237, 0.2978]], "relaxed_in": "r²SCAN+rVV10", "starting_structure": "a calculated one from the Open Quantum Materials Database"}, "ground_state": {"method": "r²SCAN+rVV10", "program": "dft", "energy_above_hull_meV_per_atom": 16, "magnetic_order": "none"}, "notes_on_the_results": {"notes": ["Without the coupling, neither edge is a threefold level that lies clear of the other bands, so no split-off energy is given.", "Spins at the valence edge: the band's two branches lie within 1 meV of each other. Near the zone-boundary point k = (0, 0.5, 0) they part by 2αk, with a linear coefficient α of 0.11 eV Å along [0 1 0] and next to nothing across it. The spins keep mostly to one axis, along [1 0 0]. Their component along it makes up 100% of their squared length, with each direction of k weighted by its splitting squared. Rashba's pattern makes up 55% of the spins' squared length, with the same weights.", "Spins at the conduction edge: the band's two branches lie within 1 meV of each other. Near the zone-boundary point k = (0, 0.5, 0) they have no splitting that is linear in k, or one with a coefficient under 0.05 eV Å. The fit gives about 0.020, which is too small to be resolved here.", "The remaining notes are on the crystal's structure and ground state.", "The crystal lies 16 meV per atom above another structure of this formula, one built by analogy with a form of RbBCl₄, in space group Pnma."]}, "run_times": {"this_property": ["r²SCAN single point, 2 runs (12 atoms): 15 s (24 k-points) and 34 s (96 k-points) on 4 vCPUs (Intel Xeon).", "r²SCAN single point with band energies (12 atoms, 24 k-points, bands at 52 k-points): 12 s on 16 vCPUs (Intel Xeon).", "r²SCAN single point with band energies, 2 runs (12 atoms, 24 k-points): 14 s (bands at 6 k-points) and 24 s (bands at 15 k-points) on 4 vCPUs (Intel Xeon).", "r²SCAN+SOC single point with band energies (12 atoms, 24 k-points, with a search for the band edges over many further k-points): 67 s on 16 vCPUs (Intel Xeon).", "Together these used 27 vCPU-minutes."]}}